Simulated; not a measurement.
{"formula": "MgB2", "space_group": "P6/mmm", "property": "core-level shift in X-ray photoemission", "of": {"line": "B 1s", "reference": "ZrB₂, in space group 191"}, "method": {"name": "r²SCAN without spin–orbit coupling, with a core electron lifted to the Fermi level on one atom in a supercell of 81 atoms, and the valence electrons relaxed (ΔSCF). Our own script subtracts the reference crystal's result", "program": "VASP 6.6.1", "known_error": "In our tests on 43 lines of metals it missed the measured shifts by 0.3 eV on average, and Pd's and Pt's in intermetallics were about 0.6 too high."}, "notes": ["A positive shift is a higher binding energy than the reference's. The initial-state part is from the level's depth in the ground state, and the screening part is positive where the hole is screened less well than in the reference. Satellites, vibrations and surfaces are left out.", "The level's depth is from the crystal's own cell, and the screening part from two runs of the supercell with the same settings, with the hole and without. There the hole's atom is a species of its own, and the others may have softer PAW files.", "The reference was calculated at its measured structure."], "values": {"binding_energy_from_the_fermi_level_eV": 186.25, "binding_energy_shift_eV": -1.65, "initial_state_part_eV": -1.42, "screening_part_eV": -0.22, "counted_from": "the Fermi level", "reference_counted_from": "the Fermi level"}, "structure": {"cell": {"a": 3.068, "c": 3.514}, "sites": [["Mg", "1a", 0, 0, 0], ["B", "2d", "1/3", "2/3", 0.5]], "relaxed_in": "r²SCAN", "starting_structure": "a measured one from the Crystallography Open Database"}, "measured": ["The measured binding energy of the core level of its B atoms is 186.55 eV, for the 1s line, counted from the Fermi level, at room temperature, by x-ray photoemission, on a film (Vasquez et al., arXiv:cond-mat/0103215, 2001)."], "ground_state": {"method": "r²SCAN", "program": "our DFT code", "energy_above_hull_meV_per_atom": 0, "magnetic_order": "none"}, "run_times": {"this_property": ["VASP, r²SCAN ground state with its core levels, 2 runs (3 atoms): 17 s (9,196 k-points) and 29 s (8,379 k-points) on 16 vCPUs (AMD EPYC).", "VASP, r²SCAN ΔSCF core-level binding energy from a ground state and a core-hole run, 2 runs (81 atoms, 48 k-points): 3.8 to 12 min each on 16 vCPUs (AMD EPYC).", "Together these used 4.5 vCPU-hours.", "Its runs, timed or not, include those on its reference."]}}